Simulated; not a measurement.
{"material": "Pt₃Sn(111) on Ni₂B(101) (CuAl₂ structure)", "family": "metal films on borides", "design": {"metal": "Pt3Sn(111)", "substrate": "Ni2B(101)"}, "interface": "Pt₃Sn(111) on Ni₂B(101) (CuAl₂ structure)", "metal_structure": "L1₂", "model": "A clean film on a clean face, at 0 K. It is strained to a common cell with at least six of its atoms to a layer, and never to a smaller one or a multiple of that, even where the two lattices match, so it usually meets the face at many different sites. The work of adhesion is the work to part them, or twice the metal's surface energy if that is less. The contact angle follows from it by the Young–Dupré equation.", "method": "r²SCAN+rVV10 with PAW at 450 eV, in the DFT code. The learned potential PET-MAD searched for the face's reconstruction and the film's placing, and DFT relaxed the lowest that it found, with the ceramic's lower half held and the film's outer layers rigid. There is no dipole correction. Each material's crystal and surface energy, and an insulator's band edges, were calculated once beforehand, and aren't among this design's timed runs.", "check_against_measurements": {"summary": "The work of adhesion was compared with published wetting, mostly read at second hand (Samsonov 1973, Passerone 2006 and 2007, and others). Nearly all is of liquid drops, whose works were divided by 0.78, the median ratio of the liquids' measured tensions to the calculated surface energies. On 18 pairs, changes were 1.21 J/m² off, against 1.36 for predicting none. All 18 were calculated to wet fully, though 13 were measured at over 90°, perhaps on oxidised faces. Each value is then twice the metal's surface energy, whatever the substrate. With one disputed pair, Cu on TiB₂, the method is no better than predicting no change. The height is unchecked. Those pairs are all on TiB₂, ZrB₂ and HfB₂, so the other borides are unchecked, as are films of Sb, Bi and compounds.", "properties": {"work of adhesion": {"bar": "missed, with an error in a change of 1.21 J/m² where at most 0.45 was allowed, and 55% of signs right where 80% were needed", "least_change_taken_as_resolved": "1.3 J/m²"}}}, "warnings": ["The film is perfectly ordered, and none of its elements is let gather at a face. Its contact angle is only formal."], "work_of_adhesion_J_per_m2": 3.42, "work_to_part_J_per_m2": 3.48, "work_to_part_before_sides_relax_J_per_m2": 4.08, "work_to_part_by_PET_MAD_J_per_m2": 2.73, "given_back_as_sides_relax_J_per_m2": {"film": 0.43, "ceramic": 0.16}, "contact_angle_degrees": 0, "metal_surface_energy_J_per_m2": 1.71, "ceramic_surface_energy_mean_of_both_faces_J_per_m2": 2.85, "first_layer_above_highest_ceramic_atom_angstrom": 1.83, "first_layer_to_nearest_ceramic_atom": {"Pt–Ni": {"least_angstrom": 2.42, "mean_angstrom": 2.53, "film_atoms": 15, "film_atoms_near_the_least": 15, "near_means_within_angstrom": 0.35}, "Pt–B": {"least_angstrom": 2.09, "mean_angstrom": 2.61, "film_atoms": 15, "film_atoms_near_the_least": 8, "near_means_within_angstrom": 0.35}, "Sn–Ni": {"least_angstrom": 2.47, "mean_angstrom": 2.56, "film_atoms": 5, "film_atoms_near_the_least": 5, "near_means_within_angstrom": 0.35}, "Sn–B": {"least_angstrom": 2.62, "mean_angstrom": 2.94, "film_atoms": 5, "film_atoms_near_the_least": 3, "near_means_within_angstrom": 0.35}}, "in_the_top_angstrom_of_a_cell_of_the_bare_face": "2 Ni and 1 B", "area_angstrom2": 143.2, "film_principal_strains": [0.0641, -0.0336], "angle_as_laid_between_film_shortest_in_plane_bond_and_face_shortest_repeat_degrees": 8.1, "k_mesh": [3, 2, 1], "crystals": ["Ni₂B is indexed in I4/mcm, with a = 4.919 Å, c = 4.199 Å, as DFT relaxed it. It started from the Crystallography Open Database's entry 1511265, which PET-MAD relaxed first.", "Pt₃Sn is indexed in Pm-3m, with a = 4.010 Å, as DFT relaxed it. It started from the Crystallography Open Database's entry 1523555, which PET-MAD relaxed first."], "structure_relaxed_by_PET_MAD": {"cell_angstrom": [[-9.211, 3.915, 0.0], [-8.933, -11.746, 0.0], [0.0, 0.0, 28.325]], "elements": ["Ni", "Ni", "Ni", "Ni", "Ni", "Ni", "Ni", "Ni", "Ni", "B", "B", "B", "B", "B", "B", "B", "B", "B", "Ni", "Ni", "Ni", "Ni", "Ni", "Ni", "Ni", "Ni", "Ni", "Ni", "Ni", "Ni", "Ni", "Ni", "Ni", "Ni", "Ni", "Ni", "B", "B", "B", "B", "B", "B", "B", "B", "B", "Ni", "Ni", "Ni", "Ni", "Ni", "Ni", "Ni", "Ni", "Ni", "Ni", "Ni", "Ni", "Ni", "Ni", "Ni", "Ni", "Ni", "Ni", "B", "B", "B", "B", "B", "B", "B", "B", "B", "Ni", "Ni", "Ni", "Ni", "Ni", "Ni", "Ni", "Ni", "Ni", "Ni", "Ni", "Ni", "Ni", "Ni", "Ni", "Ni", "Ni", "Ni", "B", "B", "B", "B", "B", "B", "B", "B", "B", "Ni", "Ni", "Ni", "Ni", "Ni", "Ni", "Ni", "Ni", "Ni", "Ni", "Ni", "Ni", "Ni", "Ni", "Ni", "Ni", "Ni", "Ni", "B", "B", "B", "B", "B", "B", "B", "B", "B", "Ni", "Ni", "Ni", "Ni", "Ni", "Ni", "Ni", "Ni", "Ni", "Ni", "Ni", "Ni", "Ni", "Ni", "Ni", "Ni", "Ni", "Ni", "B", "B", "B", "B", "B", "B", "B", "B", "B", "Ni", "Ni", "Ni", "Ni", "Ni", "Ni", "Ni", "Ni", "Ni", "Pt", "Pt", "Pt", "Pt", "Pt", "Pt", "Pt", "Pt", "Pt", "Pt", "Pt", "Pt", "Pt", "Pt", "Pt", "Sn", "Sn", "Sn", "Sn", "Sn", "Pt", "Pt", "Pt", "Pt", "Pt", "Pt", "Pt", "Pt", "Pt", "Pt", "Pt", "Pt", "Pt", "Pt", "Pt", "Sn", "Sn", "Sn", "Sn", "Sn", "Pt", "Pt", "Pt", "Pt", "Pt", "Pt", "Pt", "Pt", "Pt", "Pt", "Pt", "Pt", "Pt", "Pt", "Pt", "Sn", "Sn", "Sn", "Sn", "Sn", "Pt", "Pt", "Pt", "Pt", "Pt", "Pt", "Pt", "Pt", "Pt", "Pt", "Pt", "Pt", "Pt", "Pt", "Pt", "Sn", "Sn", "Sn", "Sn", "Sn"], "positions_angstrom": [[-11.782, -4.434, 5.5], [-7.72, -4.434, 5.5], [-8.805, -0.518, 5.5], [-3.657, -4.434, 5.5], [-4.742, -0.518, 5.5], [-14.76, -8.349, 5.5], [-0.679, -0.518, 5.5], [-10.698, -8.349, 5.5], [-6.635, -8.349, 5.5], [-13.823, -4.924, 5.764], [-9.76, -4.924, 5.764], [-10.845, -1.009, 5.764], [-5.697, -4.924, 5.764], [-6.782, -1.009, 5.764], [-7.867, 2.906, 5.764], [-2.719, -1.009, 5.764], [-12.738, -8.839, 5.764], [-8.675, -8.839, 5.764], [-12.824, -6.798, 5.913], [-8.761, -6.798, 5.913], [-9.846, -2.883, 5.913], [-13.909, -2.883, 5.913], [-5.783, -2.883, 5.913], [-6.868, 1.032, 5.913], [-10.931, 1.032, 5.913], [-2.805, 1.032, 5.913], [-16.886, -6.798, 5.913], [-10.804, -6.208, 6.981], [-6.741, -6.208, 6.981], [-7.826, -2.293, 6.981], [-11.889, -2.293, 6.981], [-3.764, -2.293, 6.981], [-4.848, 1.622, 6.981], [-8.911, 1.622, 6.981], [-9.719, -10.124, 6.981], [-14.867, -6.208, 6.981], [-14.9, -4.103, 7.244], [-10.838, -4.103, 7.244], [-11.923, -0.188, 7.244], [-6.775, -4.103, 7.244], [-7.86, -0.188, 7.244], [-8.945, 3.727, 7.244], [-3.797, -0.188, 7.244], [-13.815, -8.019, 7.244], [-9.752, -8.019, 7.244], [-12.873, -4.63, 7.56], [-8.81, -4.63, 7.56], [-9.895, -0.715, 7.56], [-4.747, -4.63, 7.56], [-5.832, -0.715, 7.56], [-15.85, -8.545, 7.56], [-1.769, -0.715, 7.56], [-11.788, -8.545, 7.56], [-7.725, -8.545, 7.56], [-12.875, -6.707, 8.609], [-8.812, -6.707, 8.609], [-9.897, -2.791, 8.609], [-13.96, -2.791, 8.609], [-5.834, -2.791, 8.609], [-6.919, 1.124, 8.609], [-10.982, 1.124, 8.609], [-2.857, 1.124, 8.609], [-16.938, -6.707, 8.609], [-10.838, -7.207, 8.866], [-6.776, -7.207, 8.866], [-7.861, -3.292, 8.866], [-11.924, -3.292, 8.866], [-3.798, -3.292, 8.866], [-4.883, 0.624, 8.866], [-8.946, 0.624, 8.866], [-9.753, -11.122, 8.866], [-14.901, -7.207, 8.866], [-10.896, -5.115, 9.126], [-6.833, -5.115, 9.126], [-7.918, -1.2, 9.126], [-11.981, -1.2, 9.126], [-3.856, -1.2, 9.126], [-13.874, -9.03, 9.126], [-9.004, 2.716, 9.126], [-9.811, -9.03, 9.126], [-14.959, -5.115, 9.126], [-12.945, -4.549, 10.238], [-8.884, -4.542, 10.214], [-9.97, -0.622, 10.242], [-4.823, -4.564, 10.236], [-5.917, -0.634, 10.219], [-15.927, -8.456, 10.241], [-1.846, -0.662, 10.201], [-11.873, -8.452, 10.21], [-7.802, -8.477, 10.213], [-11.92, -6.37, 10.46], [-7.854, -6.375, 10.456], [-8.936, -2.446, 10.477], [-13.006, -2.452, 10.494], [-4.878, -2.492, 10.434], [-5.972, 1.46, 10.456], [-10.048, 1.45, 10.516], [-10.836, -10.306, 10.427], [-15.989, -6.376, 10.498], [-13.949, -6.86, 10.748], [-9.889, -6.849, 10.737], [-10.973, -2.95, 10.735], [-5.824, -6.885, 10.737], [-6.903, -2.934, 10.747], [-8.006, 0.981, 10.747], [-2.85, -2.99, 10.742], [-3.945, 0.986, 10.735], [-8.798, -10.818, 10.738], [-10.985, -5.034, 11.807], [-6.901, -5.036, 11.781], [-7.988, -1.101, 11.851], [-12.073, -1.138, 11.852], [-3.981, -1.139, 11.717], [-13.995, -8.936, 11.827], [-9.134, 2.783, 11.849], [-9.918, -8.951, 11.734], [-15.049, -5.053, 11.831], [-13.071, -5.561, 12.209], [-8.965, -5.521, 12.126], [-10.004, -1.652, 12.081], [-4.93, -5.554, 12.175], [-6.005, -1.615, 12.176], [-7.093, 2.309, 12.182], [-1.974, -1.669, 12.108], [-11.948, -9.43, 12.107], [-7.911, -9.501, 12.072], [-11.971, -7.327, 12.351], [-7.917, -7.324, 12.321], [-8.899, -3.431, 12.35], [-13.122, -3.451, 12.376], [-4.93, -3.429, 12.375], [-6.022, 0.496, 12.335], [-10.148, 0.425, 12.417], [-1.945, 0.505, 12.284], [-16.013, -7.378, 12.426], [-13.979, -6.829, 13.667], [-9.945, -6.76, 13.535], [-11.025, -2.878, 13.324], [-5.913, -6.83, 13.61], [-6.917, -2.81, 13.623], [-8.128, 1.077, 13.435], [-2.962, -2.907, 13.609], [-3.956, 1.051, 13.439], [-8.903, -10.722, 13.531], [-14.151, -4.771, 13.663], [-10.004, -4.653, 13.595], [-11.144, -0.833, 13.916], [-5.964, -4.712, 13.591], [-7.052, -0.71, 13.696], [-8.167, 3.125, 13.637], [-3.036, -0.776, 13.428], [-12.976, -8.646, 13.572], [-8.97, -8.629, 13.502], [-12.06, -5.129, 13.911], [-7.971, -5.242, 13.882], [-9.094, -1.359, 13.942], [-13.132, -1.405, 13.958], [-4.964, -1.2, 13.874], [-6.038, 2.423, 13.994], [-10.387, 2.743, 13.94], [-10.9, -9.103, 13.882], [-16.299, -5.177, 13.839], [-5.589, -2.061, 16.081], [-8.573, 2.653, 15.654], [-12.725, -8.628, 15.672], [-7.562, -7.206, 15.738], [-10.992, -2.323, 15.811], [-6.228, -4.714, 15.7], [-10.175, 0.425, 15.466], [-4.728, 0.604, 15.896], [-17.416, -6.153, 15.962], [-12.153, -5.89, 16.234], [-12.805, -0.129, 16.111], [-7.426, 0.065, 15.659], [-1.902, 0.934, 15.774], [-14.729, -5.315, 15.727], [-9.715, -4.912, 15.676], [-8.237, -2.646, 15.97], [-2.851, -1.497, 15.977], [-6.297, 3.802, 16.042], [-10.132, -7.786, 16.006], [-13.61, -2.962, 15.934], [-8.66, -0.653, 18.125], [-3.178, 0.102, 18.252], [-15.9, -6.817, 18.3], [-10.326, -6.146, 18.275], [-4.938, -5.353, 18.23], [-9.585, -3.401, 18.193], [-4.086, -2.582, 18.347], [-7.782, 2.086, 18.218], [-11.264, -8.953, 18.183], [-15.027, -4.124, 18.199], [-6.838, -3.136, 18.265], [-10.497, 1.65, 18.124], [-5.074, 2.479, 18.13], [-8.546, -8.456, 18.223], [-12.289, -3.761, 18.143], [-11.352, -1.04, 18.242], [-5.97, -0.233, 18.188], [-0.46, 0.426, 18.115], [-13.18, -6.599, 18.413], [-7.656, -5.776, 18.102], [-8.024, -4.123, 20.51], [-11.764, 0.575, 20.51], [-6.293, 1.358, 20.51], [-9.755, -9.605, 20.51], [-13.495, -4.906, 20.51], [-7.158, -1.382, 20.51], [-1.688, -0.6, 20.51], [-14.361, -7.647, 20.51], [-8.89, -6.864, 20.51], [-12.63, -2.166, 20.51], [-9.894, -1.774, 20.51], [-4.423, -0.991, 20.51], [-8.163, 3.707, 20.51], [-11.625, -7.256, 20.51], [-6.154, -6.472, 20.51], [-5.289, -3.732, 20.51], [-9.028, 0.967, 20.51], [-3.558, 1.75, 20.51], [-16.231, -5.298, 20.51], [-10.76, -4.515, 20.51], [-5.623, -2.035, 22.825], [-9.363, 2.663, 22.825], [-12.826, -8.3, 22.825], [-7.355, -7.516, 22.825], [-11.094, -2.818, 22.825], [-6.489, -4.776, 22.825], [-10.229, -0.078, 22.825], [-4.758, 0.706, 22.825], [-17.431, -6.342, 22.825], [-11.96, -5.559, 22.825], [-12.964, -0.469, 22.825], [-7.493, 0.314, 22.825], [-2.022, 1.097, 22.825], [-14.696, -5.95, 22.825], [-9.224, -5.167, 22.825], [-8.359, -2.427, 22.825], [-2.888, -1.644, 22.825], [-6.628, 3.055, 22.825], [-10.09, -7.908, 22.825], [-13.83, -3.21, 22.825]]}, "structure_relaxed_by_DFT": {"cell_angstrom": [[-9.211, 3.915, 0.0], [-8.933, -11.746, 0.0], [0.0, 0.0, 28.325]], "elements": ["Ni", "Ni", "Ni", "Ni", "Ni", "Ni", "Ni", "Ni", "Ni", "B", "B", "B", "B", "B", "B", "B", "B", "B", "Ni", "Ni", "Ni", "Ni", "Ni", "Ni", "Ni", "Ni", "Ni", "Ni", "Ni", "Ni", "Ni", "Ni", "Ni", "Ni", "Ni", "Ni", "B", "B", "B", "B", "B", "B", "B", "B", "B", "Ni", "Ni", "Ni", "Ni", "Ni", "Ni", "Ni", "Ni", "Ni", "Ni", "Ni", "Ni", "Ni", "Ni", "Ni", "Ni", "Ni", "Ni", "B", "B", "B", "B", "B", "B", "B", "B", "B", "Ni", "Ni", "Ni", "Ni", "Ni", "Ni", "Ni", "Ni", "Ni", "Ni", "Ni", "Ni", "Ni", "Ni", "Ni", "Ni", "Ni", "Ni", "B", "B", "B", "B", "B", "B", "B", "B", "B", "Ni", "Ni", "Ni", "Ni", "Ni", "Ni", "Ni", "Ni", "Ni", "Ni", "Ni", "Ni", "Ni", "Ni", "Ni", "Ni", "Ni", "Ni", "B", "B", "B", "B", "B", "B", "B", "B", "B", "Ni", "Ni", "Ni", "Ni", "Ni", "Ni", "Ni", "Ni", "Ni", "Ni", "Ni", "Ni", "Ni", "Ni", "Ni", "Ni", "Ni", "Ni", "B", "B", "B", "B", "B", "B", "B", "B", "B", "Ni", "Ni", "Ni", "Ni", "Ni", "Ni", "Ni", "Ni", "Ni", "Pt", "Pt", "Pt", "Pt", "Pt", "Pt", "Pt", "Pt", "Pt", "Pt", "Pt", "Pt", "Pt", "Pt", "Pt", "Sn", "Sn", "Sn", "Sn", "Sn", "Pt", "Pt", "Pt", "Pt", "Pt", "Pt", "Pt", "Pt", "Pt", "Pt", "Pt", "Pt", "Pt", "Pt", "Pt", "Sn", "Sn", "Sn", "Sn", "Sn", "Pt", "Pt", "Pt", "Pt", "Pt", "Pt", "Pt", "Pt", "Pt", "Pt", "Pt", "Pt", "Pt", "Pt", "Pt", "Sn", "Sn", "Sn", "Sn", "Sn", "Pt", "Pt", "Pt", "Pt", "Pt", "Pt", "Pt", "Pt", "Pt", "Pt", "Pt", "Pt", "Pt", "Pt", "Pt", "Sn", "Sn", "Sn", "Sn", "Sn"], "positions_angstrom": [[-11.782, -4.434, 5.5], [-7.72, -4.434, 5.5], [-8.805, -0.518, 5.5], [-3.657, -4.434, 5.5], [-4.742, -0.518, 5.5], [-14.76, -8.349, 5.5], [-0.679, -0.518, 5.5], [-10.698, -8.349, 5.5], [-6.635, -8.349, 5.5], [-13.823, -4.924, 5.764], [-9.76, -4.924, 5.764], [-10.845, -1.009, 5.764], [-5.697, -4.924, 5.764], [-6.782, -1.009, 5.764], [-7.867, 2.906, 5.764], [-2.719, -1.009, 5.764], [-12.738, -8.839, 5.764], [-8.675, -8.839, 5.764], [-12.824, -6.798, 5.913], [-8.761, -6.798, 5.913], [-9.846, -2.883, 5.913], [-13.909, -2.883, 5.913], [-5.783, -2.883, 5.913], [-6.868, 1.032, 5.913], [-10.931, 1.032, 5.913], [-2.805, 1.032, 5.913], [-16.886, -6.798, 5.913], [-10.804, -6.208, 6.981], [-6.741, -6.208, 6.981], [-7.826, -2.293, 6.981], [-11.889, -2.293, 6.981], [-3.764, -2.293, 6.981], [-4.848, 1.622, 6.981], [-8.911, 1.622, 6.981], [-9.719, -10.124, 6.981], [-14.867, -6.208, 6.981], [-14.9, -4.103, 7.244], [-10.838, -4.103, 7.244], [-11.923, -0.188, 7.244], [-6.775, -4.103, 7.244], [-7.86, -0.188, 7.244], [-8.945, 3.727, 7.244], [-3.797, -0.188, 7.244], [-13.815, -8.019, 7.244], [-9.752, -8.019, 7.244], [-12.873, -4.63, 7.56], [-8.81, -4.63, 7.56], [-9.895, -0.715, 7.56], [-4.747, -4.63, 7.56], [-5.832, -0.715, 7.56], [-15.85, -8.545, 7.56], [-1.769, -0.715, 7.56], [-11.788, -8.545, 7.56], [-7.725, -8.545, 7.56], [-12.875, -6.707, 8.609], [-8.812, -6.707, 8.609], [-9.897, -2.791, 8.609], [-13.96, -2.791, 8.609], [-5.834, -2.791, 8.609], [-6.919, 1.124, 8.609], [-10.982, 1.124, 8.609], [-2.857, 1.124, 8.609], [-16.938, -6.707, 8.609], [-10.838, -7.207, 8.866], [-6.776, -7.207, 8.866], [-7.861, -3.292, 8.866], [-11.924, -3.292, 8.866], [-3.798, -3.292, 8.866], [-4.883, 0.624, 8.866], [-8.946, 0.624, 8.866], [-9.753, -11.122, 8.866], [-14.901, -7.207, 8.866], [-10.896, -5.115, 9.126], [-6.833, -5.115, 9.126], [-7.918, -1.2, 9.126], [-11.981, -1.2, 9.126], [-3.856, -1.2, 9.126], [-13.874, -9.03, 9.126], [-9.004, 2.716, 9.126], [-9.811, -9.03, 9.126], [-14.959, -5.115, 9.126], [-12.95, -4.552, 10.227], [-8.89, -4.55, 10.199], [-9.974, -0.627, 10.232], [-4.828, -4.572, 10.22], [-5.918, -0.645, 10.203], [-15.935, -8.456, 10.23], [-1.846, -0.663, 10.187], [-11.88, -8.458, 10.19], [-7.8, -8.484, 10.2], [-11.923, -6.377, 10.446], [-7.856, -6.382, 10.447], [-8.936, -2.46, 10.451], [-13.013, -2.456, 10.486], [-4.879, -2.498, 10.426], [-5.974, 1.455, 10.44], [-10.043, 1.446, 10.5], [-10.842, -10.303, 10.426], [-15.983, -6.382, 10.483], [-13.95, -6.864, 10.744], [-9.887, -6.86, 10.725], [-10.977, -2.959, 10.721], [-5.825, -6.908, 10.73], [-6.895, -2.956, 10.74], [-8.002, 0.973, 10.732], [-2.845, -2.997, 10.73], [-3.947, 0.97, 10.722], [-8.794, -10.82, 10.734], [-10.981, -5.044, 11.783], [-6.882, -5.047, 11.75], [-7.986, -1.11, 11.796], [-12.064, -1.134, 11.831], [-3.967, -1.15, 11.693], [-13.993, -8.943, 11.793], [-9.12, 2.785, 11.821], [-9.907, -8.95, 11.703], [-15.048, -5.066, 11.839], [-13.055, -5.574, 12.167], [-8.93, -5.536, 12.068], [-9.996, -1.656, 12.047], [-4.893, -5.577, 12.119], [-5.986, -1.631, 12.117], [-7.073, 2.304, 12.135], [-1.944, -1.672, 12.071], [-11.936, -9.448, 12.044], [-7.89, -9.505, 12.049], [-11.968, -7.336, 12.319], [-7.895, -7.344, 12.296], [-8.883, -3.44, 12.312], [-13.117, -3.476, 12.352], [-4.9, -3.447, 12.346], [-6.008, 0.485, 12.303], [-10.131, 0.429, 12.4], [-1.933, 0.489, 12.258], [-15.997, -7.381, 12.417], [-13.935, -6.852, 13.688], [-9.939, -6.778, 13.455], [-11.013, -2.91, 13.253], [-5.909, -6.841, 13.568], [-6.892, -2.834, 13.56], [-8.104, 1.058, 13.368], [-2.954, -2.905, 13.579], [-3.945, 1.023, 13.388], [-8.912, -10.72, 13.493], [-14.138, -4.79, 13.661], [-9.971, -4.683, 13.528], [-11.132, -0.876, 13.838], [-5.941, -4.736, 13.532], [-7.05, -0.752, 13.596], [-8.146, 3.118, 13.6], [-3.017, -0.796, 13.383], [-12.962, -8.682, 13.507], [-8.968, -8.641, 13.454], [-12.056, -5.134, 13.875], [-7.954, -5.252, 13.845], [-9.073, -1.401, 13.887], [-13.12, -1.434, 13.93], [-4.956, -1.2, 13.835], [-6.014, 2.396, 13.958], [-10.367, 2.745, 13.907], [-10.905, -9.129, 13.826], [-16.312, -5.196, 13.844], [-5.554, -2.088, 16.019], [-8.527, 2.534, 15.576], [-12.734, -8.607, 15.593], [-7.55, -7.217, 15.685], [-11.021, -2.426, 15.716], [-6.183, -4.72, 15.621], [-10.168, 0.368, 15.355], [-4.747, 0.613, 15.823], [-17.444, -6.229, 15.928], [-12.162, -5.869, 16.178], [-12.762, -0.156, 16.046], [-7.425, -0.046, 15.558], [-1.939, 0.95, 15.719], [-14.762, -5.356, 15.726], [-9.711, -4.97, 15.596], [-8.23, -2.72, 15.871], [-2.843, -1.505, 15.899], [-6.316, 3.769, 15.989], [-10.133, -7.793, 15.908], [-13.648, -2.985, 15.898], [-8.649, -0.651, 18.049], [-3.153, 0.104, 18.162], [-15.894, -6.768, 18.215], [-10.325, -6.127, 18.184], [-4.921, -5.337, 18.146], [-9.582, -3.393, 18.095], [-4.068, -2.588, 18.271], [-7.78, 2.079, 18.164], [-11.277, -8.942, 18.097], [-15.042, -4.089, 18.133], [-6.829, -3.167, 18.176], [-10.49, 1.6, 18.002], [-5.073, 2.448, 18.057], [-8.566, -8.456, 18.126], [-12.285, -3.776, 18.094], [-11.333, -1.083, 18.154], [-5.965, -0.258, 18.112], [-0.444, 0.355, 18.048], [-13.177, -6.643, 18.331], [-7.645, -5.791, 18.032], [-8.01, -4.107, 20.423], [-11.75, 0.591, 20.423], [-6.279, 1.374, 20.423], [-9.741, -9.589, 20.423], [-13.481, -4.89, 20.423], [-7.144, -1.366, 20.423], [-1.673, -0.584, 20.423], [-14.346, -7.631, 20.423], [-8.875, -6.848, 20.423], [-12.615, -2.15, 20.423], [-9.88, -1.758, 20.423], [-4.409, -0.975, 20.423], [-8.149, 3.723, 20.423], [-11.611, -7.24, 20.423], [-6.14, -6.456, 20.423], [-5.274, -3.716, 20.423], [-9.014, 0.983, 20.423], [-3.543, 1.766, 20.423], [-16.216, -5.282, 20.423], [-10.745, -4.499, 20.423], [-5.609, -2.019, 22.738], [-9.349, 2.679, 22.738], [-12.811, -8.284, 22.738], [-7.34, -7.5, 22.738], [-11.08, -2.802, 22.738], [-6.475, -4.76, 22.738], [-10.214, -0.062, 22.738], [-4.744, 0.722, 22.738], [-17.417, -6.326, 22.738], [-11.946, -5.543, 22.738], [-12.95, -0.453, 22.738], [-7.479, 0.33, 22.738], [-2.008, 1.113, 22.738], [-14.681, -5.934, 22.738], [-9.21, -5.151, 22.738], [-8.345, -2.411, 22.738], [-2.874, -1.628, 22.738], [-6.613, 3.071, 22.738], [-10.076, -7.892, 22.738], [-13.816, -3.194, 22.738]]}, "work_of_adhesion_is_capped": "The calculated work to part is larger than the metal's own work of cohesion, so the work of adhesion is the latter. The work to part is the interface's, and a margin of under about 0.1 J/m² doesn't settle which would break first.", "run_times": ["search of a film's placings with PET-MAD (242 atoms): 267 s on 16 vCPUs (AMD EPYC).", "r²SCAN+rVV10 relaxation of a slab (242 atoms): 364 s on 60 vCPUs (AMD EPYC).", "r²SCAN+rVV10 relaxation of a slab, 4 runs (80 to 162 atoms): 150 to 1,692 s each on 16 vCPUs (AMD EPYC, Intel Xeon)."]}